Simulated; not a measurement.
{"formula": "Fe5Al2Si", "space_group": "I4/mmm", "property": "magnetic ground state among collinear orders", "method": {"name": "r²SCAN", "program": "dft", "known_error": "On metals of V to Ni other than oxides and halides in our tests, it told rightly whether a magnet has a net moment or is an antiferromagnet in 82 of 96, made strong magnets' net moments 14% too large on average, and gave moments to 13 of 22 that have no magnetic order. Its competing phases and elements may have used one too. Put on one zero, their energies agreed within 0.13 meV per atom in nine of ten, but about one magnetic run in fifty ended in another state."}, "notes": ["The moments are spins alone, and a site's is that within a sphere whose radius is about 0.4 of its atom's shortest bond.", "A label such as Fe1 counts that element's sites, in the structure's order.", "r²SCAN puts the magnetic metals Cr, Fe and Co too low in energy beside many of their compounds, so one that has been made can seem unstable, most of all where that element is among its competing phases.", "r²SCAN can give a metal moments that are too large, or that the real one lacks, and can choose the wrong order."], "caution": "Some of these results are doubtful; see the notes after them.", "values": {"magnetic_order": "antiferromagnetic", "kind_of_order_is_decided_in_this_method": false, "net_moment_μB_per_formula_unit": 0.0, "site_moments_μB": {"Fe1": [2.72, -2.72], "Fe2": [2.12, -2.12], "Si": [0.07, -0.07]}, "list_of_orders": [{"order": "the ground state's order (spins opposed in none of the Fe1–Fe2 pairs at 2.47 Å, all of the Fe2–Fe2 pairs at 2.80 Å and none at 2.99 Å)", "energy_meV_per_magnetic_atom": -2.1}, {"order": "parallel spins", "energy_meV_per_magnetic_atom": 0}, {"order": "spins opposed in 1/4 of the Fe1–Fe2 pairs at 2.47 Å, none of the Fe2–Fe2 pairs at 2.80 Å and half at 2.99 Å", "energy_meV_per_magnetic_atom": 41}, {"order": "spins opposed in all of the Fe1–Fe2 pairs at 2.47 Å, all of the Fe2–Fe2 pairs at 2.80 Å and none at 2.99 Å", "energy_meV_per_magnetic_atom": 223}]}, "structure": {"cell": {"a": 4.201, "c": 10.755}, "sites": [["Fe", "2a", 0, 0, 0], ["Fe", "8g", 0, 0.5, 0.1146], ["Al", "4e", 0, 0, 0.2475], ["Si", "2b", 0, 0, 0.5]], "relaxed_in": "r²SCAN", "starting_structure": "a calculated one from the Alexandria database"}, "ground_state": {"method": "r²SCAN", "program": "dft", "energy_above_hull_meV_per_atom": 85}, "notes_on_the_results": {"notes": ["By their coarse meshes of k-points, the list's energies can be several meV off.", "Another structure of this formula, one from Alexandria in space group I4/mmm too, with much the same sites but 3% larger in volume, lies 27 meV per atom below the crystal.", "The magnetic order is undecided, since the lowest states are too close to rank with confidence. One of them has a net moment of 3.0 μB per formula unit, and the values are for another. Spins are parallel out to 2.46 Å, and opposed in all of the Fe2–Fe2 pairs at 2.91 Å and in none at 2.97 Å. The spins form (001) layers 1.2 to 2.9 Å apart, three up and three down.", "This is the lowest state found from 22 collinear starts. The list's distances and energies, per Fe, are from rougher runs with fewer k-points, on the structure relaxed from parallel spins. With the two compared states relaxed and with the full k-points, this state lies 18.7 meV per Fe below parallel spins. The list leaves out further states, from +50 up.", "This order ends lower than in the list, after a relaxation that shifts atoms by up to 0.05 Å."]}}